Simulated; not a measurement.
{"step": "CH3NH* → CH3N* + H*", "face": "IrSi(011)", "about": "Part of a network of reactions for the thermal atomic layer deposition of IrSi on itself. The slab was cut from the crystal at rev-vdW-DF2's lattice (a = 5.556, b = 3.295, c = 6.265 Å), and is 7.4 Å thick, with its lowest 50% of atoms held and Si outermost. In rev-vdW-DF2 it had the lowest surface energy, by only 1 to 3%, of 38 endings of 9 low-index faces that aren't polar, each in its smallest cell, at chemical potentials midway between those of the film's equilibria with its two neighbouring solids. In rev-vdW-DF2's tests of this slab with Cl, CO and an adatom, a finer k-mesh than the energies' moved an energy of adsorption by up to 0.03 eV (1.6%), and more held layers by 0.07 eV (4.1%), where the percentages are of those energies' mean size.", "method": "Plane-wave PAW DFT in our DFT code. rev-vdW-DF2 made the structures and vibrations, from starts that learned potentials proposed, and r²SCAN+rVV10, optB88-vdW and RPBE are single points on those structures. optB88-vdW is close kin to rev-vdW-DF2, so their agreement shows little, and RPBE has no dispersion, so it binds large fragments too weakly. A star marks what is adsorbed. Each fragment is alone in its cell on a clean face, where a film that grows is crowded and rough. Energies are electronic, with no zero-point energy unless they say so. The slab is Ir48Si48, with its lowest 48 atoms held, in a cell of 1.57 nm² by 25 Å, with a dipole correction. Its k-mesh is 2×2 shifted for structures and 2×2 shifted for energies, which are extrapolated from a Gaussian smearing of 0.2 eV. Each energy had a search for lower electronic states. rev-vdW-DF2's also tested for a magnet, and the other methods have spin only where it found one. Wavenumbers are with the slab held still, so by the reduced mass the stretch of a bond to one of its atoms is too low, by up to about half where that atom is much the lighter. Reactants and products are each at their lowest found, and apart, from runs that aren't among those timed here. Atoms count as bonded within 1.22 times the sum of their covalent radii plus 0.1 Å, and hollows of different stacking aren't told apart.", "search": "The learned potential PET-MAD began 18 scans and 40 guesses with the bonds half made, and refined the lowest, which it also tried at 24 other places. Another learned potential climbed from 32 copies of the lowest tops. DFT tried 2 of the lowest paths, and a lower one may exist. Moves between sites and conformers are taken to be faster than the step. One calculator jumped between all these structures, which is the likely cause of any warning on its trajectory's energy.", "known_errors": ["Against 15 barriers of small molecules on Ru, Rh, Ir and NiAl, derived from measurements (three are those of functionals that match molecular beams, one of them RPBE), the mean absolute error was 0.41 eV (46% of the mean size) in rev-vdW-DF2, 0.50 (55%) in r²SCAN+rVV10, 0.35 (39%) in optB88-vdW and 0.16 (18%) in RPBE. On average rev-vdW-DF2 put the 7 from the gas 0.56 eV (77%) too low, the 5 splittings on the surface 0.29 eV (31%) too low and the 3 recombinations 0.28 eV (22%) too high. In rev-vdW-DF2, 29 differences between them of over 0.2 eV (0.87 on average) were 58% off, and 86% had the right sign. So rev-vdW-DF2 missed our pass mark (0.2 eV and 25%, with differences under 50% off and 85% right in sign). RPBE met it. Trends between faces are barely tested. No measured case had a halogen, a precursor or a large ligand, or was on Mo or a silicide.", "A random 162 steps were searched again on PET-MAD alone, about three times as hard and from another seed. In rev-vdW-DF2 its top was over 0.1 eV lower (about 14% of a typical barrier) in 24, and that much higher in 11. Only 10 of the lower ones were converged saddles that lead to the products, and those were at most 0.5 eV lower.", "As a test of the program alone, VASP made r²SCAN+rVV10 single points on the same structures for 1099 steps of smaller fragments without spin. Its barriers differed from our DFT code's by a mean 0.004 eV (0.6% of their mean size), and by at most 0.03."], "outcome": "The top is a saddle that was converged on DFT's forces, with a negative curvature along its mode. DFT relaxations from its two sides gave the structures before and after it. Those could stop at 0.05 eV/Å, so either may be a shelf and no true minimum.", "top_above_the_reactants_eV": {"rev-vdW-DF2": 1.44, "r²SCAN+rVV10": 1.48, "optB88-vdW": 1.58, "RPBE": 1.72, "range": "0.28 eV, 18% of their mean size (0.14 eV without RPBE)"}, "reaction_energy_eV": {"rev-vdW-DF2": 0.9, "r²SCAN+rVV10": 0.84, "optB88-vdW": 1.04, "RPBE": 1.29, "range": "0.45 eV, 44% of their mean size (0.20 eV without RPBE)", "signs": "agree"}, "rates": {"about": "By transition-state theory, at kT/h over the highest in free energy of the top and the two sides, with no tunnelling, diffusion or count of equivalent paths. Where two fragments meet, a constant is per site, and is to be multiplied by both coverages. The adsorbate's atoms vibrate harmonically on a rigid slab, with imaginary modes and those under 50 cm⁻¹ raised to that, which understates the entropy of what is loosely bound.", "°C": [200, 300, 400], "forward": {"rev-vdW-DF2_zero_point_change_to_the_top_eV": -0.18, "rev-vdW-DF2_prefactor_over_the_top_at_300_°C_per_s": "5.8e+11", "log10_rate_constant_per_s": {"rev-vdW-DF2": [-1.6, 0.7, 2.4], "r²SCAN+rVV10": [-2.1, 0.4, 2.1], "optB88-vdW": [-3.1, -0.5, 1.3], "RPBE": [-4.6, -1.7, 0.3], "range": [3.0, 2.4, 2.1], "range_without_RPBE": [1.5, 1.2, 1.1]}}, "backward": {"rev-vdW-DF2_zero_point_change_to_the_top_eV": -0.07, "rev-vdW-DF2_prefactor_over_the_top_at_300_°C_per_s": "6.8e+12", "log10_rate_constant_per_s": {"rev-vdW-DF2": [7.8, 8.7, 9.4], "r²SCAN+rVV10": [6.8, 7.8, 8.6], "optB88-vdW": [7.9, 8.7, 9.4], "RPBE": [9.0, 9.7, 10.2], "range": [2.2, 1.9, 1.6], "range_without_RPBE": [1.1, 0.9, 0.8]}}}, "in_rev-vdW-DF2": {"apart": {"CH3NH*": "N to 1 Si", "CH3N*": "N to 2 Ir and 1 Si", "H*": "H to 1 Ir"}, "along_the_path": {"before": {"eV_against_the_top_on_the_structures_mesh": -1.18, "parting_N5–H6_Å": 1.03, "bonded": "N to 1 Ir and 1 Si"}, "top": {"eV_against_the_top_on_the_structures_mesh": 0.0, "parting_N5–H6_Å": 1.55, "bonded": "N to 1 Ir and 1 Si; H to 1 Ir"}, "after": {"eV_against_the_top_on_the_structures_mesh": -0.37, "parting_N5–H6_Å": 2.69, "bonded": "N to 1 Ir and 1 Si; H to 1 Ir"}}, "at_the_top": {"bonds_to_the_slab_Å": {"N5–Si(s)": [1.76], "N5–Ir(s)": [2.16], "H6–Ir(s)": [1.78]}, "own_bonds_Å": {"C1–H2": 1.11, "C1–H3": 1.1, "C1–H4": 1.1, "C1–N5": 1.45}, "bader_charge_e": -0.79, "bader_charges_e": {"C1": 0.34, "H2": -0.0, "H3": 0.02, "H4": 0.03, "N5": -1.34, "H6": 0.16}, "work_function_eV": {"clean": 4.95, "with_it": 4.72}, "d_band_centre_of_the_bonded_atoms_when_clean_eV": -2.11, "largest_move_of_a_slab_atom_Å": 0.24, "wavenumbers_cm-1": "1022i 141 155 240 330 395 509 791 1064 1067 1083 1146 1381 1415 1422 2851 2935 2975", "structure_Å": "C1 0.00 0.00 2.33; H2 0.54 -0.97 2.34; H3 -1.07 -0.21 2.46; H4 0.35 0.61 3.18; N5 0.21 0.74 1.09; H6 -1.07 1.49 0.64; Ir(s) -0.40 -0.30 -0.71; Si(s) 1.67 0.94 0.12; Ir(s) -2.31 1.69 -0.61"}}, "run_times": ["a search for a fragment's poses with the learned potential PET-MAD (102 atoms): 171 s on 16 vCPUs (AMD EPYC).", "a search for a step's saddles with the learned potential PET-MAD (102 atoms): 589 s on 16 vCPUs (AMD EPYC).", "rev-vdW-DF2 search for a saddle and its ends in our DFT code, with the learned potential PET-MAD choosing the steps (102 atoms): 718 s on 16 vCPUs (AMD EPYC).", "rev-vdW-DF2 relaxation of a slab in our DFT code (96 atoms): 55 s on 16 vCPUs (AMD EPYC).", "rev-vdW-DF2 single point on a slab in our DFT code, with a search for lower electronic states, 3 runs (96 to 102 atoms): 29 to 266 s each on 16 vCPUs (AMD EPYC).", "r²SCAN+rVV10 single point on a slab in our DFT code, with a search for lower electronic states, 2 runs (96 to 102 atoms): 116 to 156 s each on 16 vCPUs (AMD EPYC).", "optB88-vdW single point on a slab in our DFT code, with a search for lower electronic states, 2 runs (96 to 102 atoms): 31 to 102 s each on 16 vCPUs (AMD EPYC, Intel Xeon).", "RPBE single point on a slab in our DFT code, with a search for lower electronic states, 2 runs (96 to 102 atoms): 21 to 138 s each on 16 vCPUs (AMD EPYC, Intel Xeon).", "searches for saddles and their ends with a learned potential, and not DFT (102 atoms): 21 s on one shared H100.", "rev-vdW-DF2 force constants of an adsorbate by finite differences in our DFT code (102 atoms): 709 s on 16 vCPUs (AMD EPYC)."]}